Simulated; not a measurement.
{"formula": "CaAgF6", "space_group": "P-1", "property": "refractive index and optical absorption", "method": {"name": "r²SCAN by independent particles, moved to HSE06's gap, without excitons, local fields, phonons or spin–orbit coupling", "program": "dft", "known_error": "We have no test on magnets, and in our tests on 54 other crystals with direct gaps over 1.2 eV, it missed the refractive index measured below the gap by 3% on average."}, "notes": ["The onsets share the error of HSE06's gap. We have no test on such magnets, and in our tests on 44 magnetic insulators of 3d metals HSE06 missed the measured gap by 0.7 eV on average.", "The remaining notes are on the crystal's structure and ground state.", "r²SCAN can choose the wrong magnetic order, or give one to a crystal that really has none."], "caution": "Some of these results are doubtful; see the notes after them.", "values": {"refractive_index_at_long_wavelengths": 2.09, "electronic_permittivity": 4.35, "refractive_index_at_589_nm": 3.01, "refractive_index_at_589_nm_by_polarisation": {"at 48° from a": 1.93, "at 42° from b": 1.97, "at 51° from c": 4.43}, "birefringence_at_long_wavelengths": 0.72, "birefringence_at_589_nm": 2.498, "abbe_number": null, "onset_of_direct_absorption_at_1_per_μm_eV": 2.29, "onset_above_band_gap_eV": 0.08, "onset_of_direct_absorption_at_10_per_μm_eV": 2.29, "direct_absorption_at_589_nm_per_μm": 0, "efficiency_of_an_ideal_solar_cell_0.5_μm_thick_by_direct_absorption_percent": 12.0}, "structure": {"cell": {"a": 4.275, "b": 5.257, "c": 5.612, "alpha": 73.69, "beta": 66.84, "gamma": 78.31}, "sites": [["Ag", "1a", 0, 0, 0], ["Ca", "1h", 0.5, 0.5, 0.5], ["F", "2i", 0.0388, 0.7074, 0.3412], ["F", "2i", 0.3391, 0.8194, 0.7379], ["F", "2i", 0.3134, 0.2411, 0.9462]], "relaxed_in": "r²SCAN", "starting_structure": "a calculated one from the Alexandria database"}, "ground_state": {"method": "r²SCAN", "program": "dft", "energy_above_hull_meV_per_atom": 37, "magnetic_order": "antiferromagnetic"}, "notes_on_the_results": {"notes": ["Every transition is moved up by 1.30 eV, which makes the least direct gap 2.29 eV, as in HSE06. The band gap in HSE06 is 2.20 eV, and without phonons nothing is absorbed between the two.", "The transition across r²SCAN's least direct gap is weak: its Kane energy 2|p|²/m is 0.21 eV, as a mean over polarisations. No transition at that point up to 3.0 eV higher has a mean Kane energy of 1 eV. But absorption is strong just above that gap, so the transition across the least direct gap doesn't describe the edge.", "Some polarisation reaches 1 per μm at 2.29 eV, but from 2.92 to 3.24 eV none does, and only at 3.29 eV do they all. The first polarisation lies at 50° from c and the last nearly perpendicular to the bc plane, 90° apart. In between, the strongest absorption falls back to 0.00 per μm, at 3.09 eV.", "Up to 9 eV, the mean ε₂, smoothed by 0.1 eV, has peaks of 13 at 2.3 eV, 5.3 at 3.5 eV and 8.0 at 6.0 eV.", "The mean index doesn't rise from 656 nm to 486, where it is 2.56 and 0.37, so it has no Abbe number.", "Sunlight (AM1.5G) offers 10.6 mA/cm² above the band gap of 2.20 eV, of which a film 500 nm thick on a mirror, with no reflection at its front, absorbs 6.9 by direct transitions. With only the radiative loss of a perfect absorber with that gap, a film's efficiency would be 12.0%. That is as uncertain as the absorption near the edge.", "The shift exceeds the gap that it corrects, so the strength of the absorption near the edge is uncertain. Where that absorption is strong, the index is uncertain too, even at long wavelengths. In a magnet one shift for all transitions is crude, and those within an ion's own shell, which colour many such crystals, are missing.", "A weaker band lies below the main absorption, and the onset at 1 per μm may be either's.", "The remaining notes are on the crystal's structure and ground state.", "Without a U, the gap in r²SCAN of a compound with moments on an open d shell can be several times too narrow."]}, "run_times": {"this_property": ["HSE06 single point with band energies (16 atoms, 36 k-points, bands at 12 k-points, spin-polarised): 48 s on 16 vCPUs (AMD EPYC).", "r²SCAN single point with independent-particle optics (16 atoms, 180 k-points, 129 bands, k·p interpolation between the k-points, spin-polarised): 54 s on 16 vCPUs (AMD EPYC).", "r²SCAN single point with independent-particle optics (16 atoms, 180 k-points, 1 k-point for the optics, 31 empty bands, spin-polarised): 46 s on 16 vCPUs (AMD EPYC).", "Together these used 39 vCPU-minutes."]}}